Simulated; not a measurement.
{"formula": "CoSbS3", "space_group": "Pnma", "property": "point defect", "of": {"defect": "S on Sb's site"}, "method": {"name": "DD-RSH-CAM supercell at one k-point, with the atoms held where r²SCAN left them after a search in PBEsol, and corrected for its size", "program": "VASP 6.6.1, with our DFT code for the band gap and the permittivities, and pydefect 0.10.1 for the correction"}, "notes": ["Charges from +1 to −1 were calculated, in a supercell of 80 atoms whose images lie 11.1 Å apart. There, at one mean-value k-point, away from Γ, VASP relaxed eleven defect structures with PBEsol, and then, with r²SCAN, the best at each charge that the defect held. A relaxation stops, often at its first step in the second functional, once it is predicted to gain under 4 meV more in the first or 8 meV in the second, and that gain is counted. One that runs out of steps may have up to 50 meV left. The size correction (after Kumagai and Oba) uses a static permittivity of 19 to 62 by axis.", "VASP then ran DD-RSH-CAM on three of the defect's structures and on the perfect cell, with the atoms held. Those are the states that were stable in r²SCAN or might become so, and the hybrid hasn't tested any other charge. The valence-band top is the perfect cell's highest level, moved by r²SCAN's step from its k-point to the true top, and the gap of 1.1 eV is DD-RSH-CAM's by our DFT code. These values leave out spin–orbit coupling, which hardly changes the ground state's gap. DD-RSH-CAM's share of exact exchange falls from 100% at short range to 6% at long range, which is the inverse of the crystal's electronic permittivity, and is half way between at 0.4 Å. Where a band edge is made of d levels whose shell isn't full, DD-RSH-CAM's gap can be far too wide: by 1 to 3 eV in the monoxides from MnO to NiO (Liu et al., 2020, J. Phys.: Condens. Matter 32, 015502). In our tests it is 0.7 eV too wide in TiO₂, whose shell is empty, and in LiCoO₂, whose cobalt has no moment, it is 6.5 eV where HSE06 gives 4.2.", "This method can miss carriers that trap themselves on low-spin Co in its oxides, so it may miss one on Co here, and a shallow level may in truth be deep.", "Only the nearest neighbours are listed, so longer bonds may be left out.", "A shallow level's depth isn't the hybrid's own, since the model takes its mass and permittivity from the study in r²SCAN."], "caution": "Some of these results are doubtful; see the notes after them.", "structure": {"cell": {"a": 8.502, "b": 3.537, "c": 12.551}, "sites": [["Co", "4c", 0.1565, 0.25, 0.0463], ["Sb", "4c", 0.0191, 0.25, 0.6653], ["S", "4c", 0.1831, 0.25, 0.4925], ["S", "4c", 0.2813, 0.25, 0.2067], ["S", "4c", 0.4991, 0.25, 0.5969]], "relaxed_in": "r²SCAN", "starting_structure": "a calculated one from the Alexandria database"}, "values": {"host_band_gap_eV": 1.11, "stable_charges": [0, -1], "transition_levels": [{"charges": "0/-1", "above_valence_band_eV": 0.01, "below_conduction_band_eV": 1.1, "kind": "shallow acceptor"}]}, "ground_state": {"method": "r²SCAN", "program": "our DFT code", "energy_above_hull_meV_per_atom": 36, "magnetic_order": "none"}, "notes_on_the_results": {"notes": ["As the Fermi level rises through the gap, the defect's charge goes from 0 to −1. (0/−1) is shallow: no deeper state of its hole was found, and a hydrogen-like model with a calculated band mass of 0.78 free-electron masses binds it by roughly 0.011 eV. No positive state was found to be stable in the gap (though +1 misses by under 0.01 eV).", "Counting from the valence-band top, the study from r²SCAN's energies, in HSE06's gap of 1.1 eV, has (+1/−1) at 0.33 eV. That puts (+1/−1) 0.73 eV below HSE06's conduction-band bottom. Not all of that study's levels are settled.", "At a charge of −1, it has 2 S at 2.09 Å, where Sb had 4 S at 2.51 to 2.99 Å (of which 2 S are now 3.06 to 3.52 Å away), and lies 0.5 Å off the site.", "At a charge of +1, DD-RSH-CAM leaves a force of 1.3 eV/Å, net of any in the perfect cell, on an atom of a localised state that misses being stable by 0.00 eV, so that state might gain up to some tenths of an eV by relaxing.", "The remaining notes are on the crystal's structure and ground state.", "In r²SCAN, a gap as narrow as this crystal's is often half the real one, or less."], "on_the_method": {"known_error": "This sort of defect wasn't checked systematically, but donors' levels deeper than 0.1 eV were 0.4 eV from measured ones on average, and anion vacancies' 0.2 eV."}}, "run_times": {"this_property": ["Our DFT code, r²SCAN DFPT permittivity and Born charges with their ground state (20 atoms, 60 k-points, further k-points of its own for the field's response): 1.9 min on 16 vCPUs (Intel Xeon).", "Our DFT code, RPA@r²SCAN dielectric matrix at one q-point with its ground state (20 atoms, 3 k-points, 1,575 empty bands, 150 eV screening cutoff): 82 s on 16 vCPUs (Intel Xeon).", "Our DFT code, DD-RSH-CAM single point (20 atoms, 48 k-points): 3.6 min on 32 vCPUs (Intel Xeon).", "Our DFT code, DD-RSH-CAM's screened stand-in single point with band energies (20 atoms, 48 k-points, bands at 5 k-points): 4.7 min on 32 vCPUs (Intel Xeon).", "Our DFT code, r²SCAN single point (20 atoms, 32 k-points): 16 s on 4 vCPUs (Intel Xeon).", "Our DFT code, r²SCAN single point (20 atoms, 165 k-points): 17 s on 16 vCPUs (Intel Xeon).", "Our DFT code, HSE06 single point with band energies (20 atoms, 48 k-points, bands at 5 k-points): 94 s on 32 vCPUs (AMD EPYC).", "Our DFT code, r²SCAN single point with band energies (20 atoms, 64 k-points, bands at 4 k-points): 33 s on 4 vCPUs (Intel Xeon).", "Our DFT code, r²SCAN DFPT Γ-point phonons, permittivity and Born charges with their ground state (20 atoms, 60 k-points, further k-points of its own for the field's response): 5.7 min on 16 vCPUs (Intel Xeon).", "Our DFT code, r²SCAN DFPT Γ-point phonons with their ground state (20 atoms, 240 k-points): 4.7 min on 16 vCPUs (Intel Xeon).", "pydefect, finite-size charge corrections, 15 runs: 2 to 4 s each on 4 vCPUs, summing to 37 s.", "Its runs, timed or not, include those on the perfect crystal, and the semilocal search for the defect's structures."]}}